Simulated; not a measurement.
{"formula": "MgAu2F8", "space_group": "I-4", "property": "effective masses", "method": {"name": "r²SCAN without spin–orbit coupling or phonons, as the bare bands' conductivity masses, averaged over each edge's carriers at 300 K", "program": "The DFT code and BoltzTraP2 26.3.1"}, "notes": ["A carrier's mass is the harmonic mean over directions.", "The distance to the next band is the least at one k-point, among the states within 0.1 eV of the edge.", "Spin–orbit coupling on its heavy atoms can change the masses markedly.", "Coordinates of k are in the reciprocal axes of the conventional cell.", "The remaining notes are on the crystal's structure and ground state.", "In our tests on compounds of Rh, Ir, Pd, Pt or Au with oxygen or a halogen, the gap in r²SCAN was typically 30 to 50% narrower than HSE06's, which may itself be too wide.", "With spin–orbit coupling a gap in r²SCAN is usually too narrow, so it needn't be nearer the real one than the gap without."], "caution": "Some of these results are doubtful; see the notes after them.", "values": {"electron_mass_mₑ": 5.6, "electron_masses_by_direction_mₑ": {"in the ab plane": 4.8, "along c": 8.8}, "electron_density_of_states_mass_mₑ": 5.1, "effective_density_of_conduction_states_at_300_K_per_cm3": 2.9e+20, "conduction_bottom_at": "Γ", "distance_to_the_next_conduction_band_eV": 0.11, "hole_mass_mₑ": 16, "hole_masses_by_direction_mₑ": {"in the ab plane": 15, "along c": 17}, "hole_density_of_states_mass_mₑ": 15, "effective_density_of_valence_states_at_300_K_per_cm3": 1.5e+21, "valence_top_at": "zone-boundary point k = (0.5, 0.5, 0)", "distance_to_the_next_valence_band_eV": 0.0}, "structure": {"cell": {"a": 9.199, "c": 7.117}, "sites": [["Mg", "2a", 0, 0, 0], ["Mg", "2c", 0, 0.5, 0.25], ["Au", "8g", 0.1965, 0.2449, 0.6147], ["F", "8g", 0.0169, 0.1551, 0.6851], ["F", "8g", 0.0697, 0.7017, 0.3048], ["F", "8g", 0.08, 0.6009, 0.9567], ["F", "8g", 0.1177, 0.1728, 0.0367]], "relaxed_in": "r²SCAN", "starting_structure": "a guess, made by putting other elements into another crystal's structure, and relaxing or resizing it with learned potentials"}, "ground_state": {"method": "r²SCAN", "program": "dft", "energy_above_hull_meV_per_atom": 66, "magnetic_order": "none"}, "notes_on_the_results": {"notes": ["The remaining notes are on the crystal's structure and ground state.", "The crystal lies 66 meV per atom above another structure of this formula, a measured one (COD 1510402) in space group P2_1/c."], "on_the_method": {"known_error": "We have no test on bands as narrow as its electrons' and holes', whose masses depend strongly on the functional, and whose real carriers often hop as small polarons."}}, "run_times": {"this_property": ["r²SCAN single point with band energies, 4 runs (22 atoms, 32 k-points): from 16 s (bands at 32 k-points) to 2.0 min (bands at 320 k-points) on 16 vCPUs (Intel Xeon), summing to 4.9 min.", "BoltzTraP2, band interpolation and Boltzmann transport (22 atoms, 14 bands, 193 irreducible k-points): 9 s on 4 vCPUs (AMD EPYC).", "Together these used 79 vCPU-minutes."]}}